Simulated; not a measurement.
{"formula": "BaSrCaBr6", "space_group": "P-31c", "property": "orbital make-up of the electronic states", "method": {"name": "r²SCAN+rVV10, with Löwdin's projections of the states", "program": "our DFT code", "known_error": "In our tests on 61 crystals, our DFT code and VASP agreed within 0.05 eV on a centre and 1 point on a share nine times in ten, but another choice of orbitals often changes a share by 10 to 60% of itself, and typically moves a centre by 0.1 eV, or by 0.3 for an early metal's d and 0.7 for a metal's p."}, "notes": ["Our DFT code projects the states on free atoms' orbitals, made orthogonal by Löwdin's method, and our own script averages over energy, so counts and shares are approximate.", "A shell's centre is the mean energy of the middle 80% of its filled states, over all its element's atoms, and its marks are the means around their 10% and 90% points. Its count includes its share of the bonds, so a formally empty shell has one too.", "Energies are from the valence-band top, and states are counted down to −17 eV. A shell may have gaps between its marks, so its centre is a mean and needn't be a level. Weight in a distant band can pull a mark far out, and the centre too.", "The shares of the highest filled and the lowest empty state are means over any states that are degenerate with them. Those within 0.3 eV can differ, since a flatter band nearby can outweigh that state.", "The rest of the states lies in shells that aren't named, such as most elements' outer s, or in no orbital, as between the atoms. At the lowest empty state it is so large that the named shells are a poor description. Most metals' empty p shells aren't projected on, so their neighbours' counts and shares take in part of that weight.", "The empty d shells of Ba, Sr and Ca are projected on for the shares, and not for the counts.", "The d shells of Ba, Sr and Ca are wide enough to take in part of the neighbours' states, so their weight in the filled states can be too high.", "These states are calculated without spin–orbit coupling, which would split Ba 5p and Br 4p.", "The remaining notes are on the crystal's structure and ground state.", "The gap of a halide in r²SCAN+rVV10 is typically 25 to 35% too narrow, by our tests."], "values": {"filled_shells": {"Ba 5p": {"electrons_per_atom": 6.0, "centre_eV": -11.12, "lower_mark_eV": -11.8, "upper_mark_eV": -11.1}, "Br 4p": {"electrons_per_atom": 5.8, "centre_eV": -0.99, "lower_mark_eV": -1.8, "upper_mark_eV": -0.3}}, "shares_within_0.3_eV_of_the_valence_band_top_percent": {"Br 4p": 97, "Ba 5d": 1, "Sr 4d": 1, "the rest": 1}, "shares_within_0.3_eV_of_the_conduction_band_bottom_percent": {"Ba 5d": 32, "Ca 3d": 17, "Sr 4d": 15, "Br 4p": 2, "the rest": 33}, "shares_of_the_highest_filled_state_percent": {"Br 4p": 100}, "shares_of_the_lowest_empty_state_percent": {"Ba 5d": 4, "Sr 4d": 1, "Br 4p": 1, "Ca 3d": 1, "the rest": 94}}, "structure": {"cell": {"a": 7.603, "c": 13.51}, "sites": [["Ba", "2b", 0, 0, 0], ["Sr", "2c", "1/3", "2/3", 0.25], ["Ca", "2d", "2/3", "1/3", 0.25], ["Br", "12i", 0.0146, 0.3636, 0.6279]], "relaxed_in": "r²SCAN+rVV10", "starting_structure": "a calculated one from the Alexandria database"}, "ground_state": {"method": "r²SCAN+rVV10", "program": "our DFT code", "energy_above_hull_meV_per_atom": 64, "magnetic_order": "none"}, "notes_on_the_results": {"notes": ["The highest energy at which Ba 5p holds most of the states is −11.08 eV, and the next band begins 8.90 eV above that."]}, "run_times": {"this_property": ["Our DFT code, r²SCAN+rVV10 single point with density of states, 2 runs (18 atoms, 48 k-points, 324-point k-mesh for the density of states): 17 to 48 s each on 16 vCPUs.", "Of these, the runs added for the analysis of the shells (methods run: r²SCAN+rVV10) used 13 vCPU-minutes.", "Of these, the runs added for the analysis of the band edges (methods run: r²SCAN+rVV10) used 4.5 vCPU-minutes.", "A calculation may also rest on runs that weren't added for it."]}}